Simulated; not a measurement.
{"formula": "La2IrPd3Si4", "space_group": "P-4m2", "property": "Bader charges", "method": {"name": "r²SCAN, with Bader's analysis of the density", "program": "our DFT code", "known_error": "In our tests on over 100 crystals, our DFT code's and VASP's mean charges of an element differed by 0.01 e in the median, and by about 0.3 e at most, in perchlorates, where our DFT code's match a calculation with all the electrons."}, "notes": ["Sites are numbered by element in the order of the structure's list, and are given only where an element's atoms differ by 0.05 e or more.", "A Bader charge is not an oxidation state: in a salt it's usually smaller, and in an alloy it also counts how the atoms share the space.", "Our own script averages the atoms' charges, and gives any maximum of the density on a bond between two like atoms of a non-metal or metalloid to those atoms.", "Electrons between the atoms, as in an electride, count as an atom's unless the density has a maximum there.", "The values leave out spin–orbit coupling."], "values": {"mean_charges_e": {"La": 1.59, "Ir": -1.43, "Pd": -1.03, "Si": 0.34}, "charges_of_unlike_sites_e": {"Pd1": -0.71, "Pd2": -1.19, "Si1": 0.28, "Si2": 0.27, "Si3": 0.4}, "mean_basin_volumes_Å3": {"La": 20.4, "Ir": 23.0, "Pd": 19.8, "Si": 14.5}}, "structure": {"cell": {"a": 4.24, "c": 10.079}, "sites": [["La", "2g", 0, 0.5, 0.256], ["Ir", "1a", 0, 0, 0], ["Pd", "1b", 0.5, 0.5, 0], ["Pd", "2g", 0, 0.5, 0.6233], ["Si", "1c", 0.5, 0.5, 0.5], ["Si", "1d", 0, 0, 0.5], ["Si", "2g", 0, 0.5, 0.8754]], "relaxed_in": "r²SCAN", "starting_structure": "a calculated one from the Alexandria database"}, "ground_state": {"method": "r²SCAN", "program": "our DFT code", "energy_above_hull_meV_per_atom": 42, "magnetic_order": "none"}, "run_times": {"this_property": ["Our DFT code, r²SCAN single point with Bader charges (10 atoms, 486 k-points): 41 s on 4 vCPUs (AMD EPYC)."]}}